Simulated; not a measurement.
{"formula": "Lu2WO6", "space_group": "P2/c", "property": "electronic permittivity and Born charges", "method": {"name": "HSE06 perturbation theory, with the ions held, on the structure from r²SCAN", "program": "dft", "known_error": "In our tests of HSE06 on 19 crystals without moments, the electronic permittivity was typically 2% from the measured one, and at worst 35% too low."}, "notes": ["The indices and the reflectance, at normal incidence, hold well below the gap and above the vibrations, and the polarisability is by Clausius and Mossotti's relation. A single permittivity is a mean over directions, and the single index and the reflectance follow from the mean electronic permittivity. The principal indices are listed lowest first, and the birefringence is their spread.", "Tensors have x along a and y in the plane of a and b, and a Born tensor is that of the atom at its site's listed position, with a row for each direction of the field. An element's sites are numbered in the structure's order.", "The structure's stability wasn't tested in HSE06.", "The values leave out spin–orbit coupling.", "The remaining notes are on the crystal's structure and ground state.", "In a wide-gap oxide of Ti, V, Nb, Ta, Mo or W, the gap in r²SCAN is typically 0 to 15% below the measured edge of absorption, by our tests.", "With spin–orbit coupling a gap in r²SCAN is usually too narrow, so it needn't be nearer the real one than the gap without."], "caution": "The crystal's structure or ground state is in some doubt; see the notes after the results.", "values": {"electronic_permittivity": 4.34, "refractive_index": 2.08, "principal_refractive_indices": [2.047, 2.068, 2.136], "birefringence": 0.089, "reflectance_below_the_gap": 0.124, "electronic_polarisability_Å3_per_formula_unit": 13.5, "electronic_permittivity_tensor": [[4.34, 0, -0.18], [0, 4.28, 0], [-0.18, 0, 4.41]], "born_charges_e": [{"site": "Lu1", "mean": 4.2, "tensor": [[3.81, 0, -0.52], [0, 4.55, 0], [-0.51, 0, 4.26]]}, {"site": "Lu2", "mean": 3.85, "tensor": [[3.69, 0, 1.08], [0, 4.71, 0], [0.79, 0, 3.15]]}, {"site": "Lu3", "mean": 4.07, "tensor": [[4.21, 0.65, -0.5], [-0.08, 3.65, 0], [-0.41, 0.46, 4.37]]}, {"site": "W", "mean": 6.61, "tensor": [[6.84, 0.42, -0.62], [0.12, 6.02, -0.1], [-0.59, -0.13, 6.98]]}, {"site": "O1", "mean": -2.36, "tensor": [[-3.98, 0.55, 0.15], [0.68, -1.59, -0.33], [0.09, -0.45, -1.5]]}, {"site": "O2", "mean": -2.39, "tensor": [[-1.4, -0.35, -0.19], [-0.34, -1.79, 0.8], [-0.09, 0.75, -3.99]]}, {"site": "O3", "mean": -2.52, "tensor": [[-1.95, -0.44, 0.4], [-0.49, -2.94, 0.86], [0.4, 0.9, -2.66]]}, {"site": "O4", "mean": -2.47, "tensor": [[-2.11, 0.3, 0.08], [0.19, -2.43, 0.16], [0.17, 0.34, -2.87]]}, {"site": "O5", "mean": -2.4, "tensor": [[-1.95, -1.13, 0.22], [-1.21, -3.2, 0.67], [0.29, 0.71, -2.04]]}, {"site": "O6", "mean": -2.58, "tensor": [[-3.4, -0.66, 0.18], [-0.54, -2.35, -0.02], [0, -0.11, -1.98]]}]}, "structure": {"cell": {"a": 7.536, "b": 5.258, "c": 11.195, "beta": 104.74}, "sites": [["Lu", "2e", 0, 0.1833, 0.25], ["Lu", "2f", 0.5, 0.2395, 0.25], ["Lu", "4g", 0.2962, 0.3167, 0.9213], ["W", "4g", 0.2213, 0.2439, 0.6132], ["O", "4g", 0.012, 0.1421, 0.8863], ["O", "4g", 0.1326, 0.3466, 0.4499], ["O", "4g", 0.2105, 0.4826, 0.229], ["O", "4g", 0.2894, 0.0362, 0.7744], ["O", "4g", 0.3476, 0.0332, 0.0696], ["O", "4g", 0.4396, 0.4588, 0.6041]], "relaxed_in": "r²SCAN", "starting_structure": "a measured one from the Crystallography Open Database"}, "ground_state": {"method": "r²SCAN", "program": "dft", "energy_above_hull_meV_per_atom": 0, "magnetic_order": "none"}, "notes_on_the_results": {"notes": ["The field's k-mesh was a little too coarse. So the response is corrected by two thirds of the change that r²SCAN shows from that mesh to a converged one, since HSE06's electronic permittivity changed by about that share in our tests. Uncorrected, its mean is 4.31.", "The remaining notes are on the crystal's structure and ground state.", "Learned potentials relaxed some other structures of this formula and put them higher, and DFT didn't calculate them, so one may still be lower.", "The ground state's band edges weren't searched for again with spin–orbit coupling, so its gap with that may be too wide."]}, "run_times": {"this_property": ["HSE06 single point (36 atoms, 9 k-points): 69 s on 16 vCPUs (AMD EPYC).", "HSE06 DFPT permittivity and Born charges with their ground state (36 atoms, 9 k-points): 14 min on 16 vCPUs (AMD EPYC).", "r²SCAN DFPT permittivity and Born charges with their ground state, 2 runs (36 atoms): 4.9 min (9 k-points) and 15 min (24 k-points, 128-point k-mesh for the field's response in a reduced basis) on 16 vCPUs (AMD EPYC).", "Together these used 9.4 vCPU-hours."]}}